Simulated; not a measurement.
{"formula": "BaFe12O19", "space_group": "P6_3/mmc", "property": "relaxed structure and ground state", "method": {"name": "r²SCAN", "program": "VASP 6.6.1", "in_general": "The crystal is relaxed with density functional theory in VASP, a plane-wave PAW code, using r²SCAN, a meta-GGA functional, with spin. DFT starts from a learned potential's guess (PET-MAD or PET-OMat) where that lies near the starting structure, and from the starting structure too where the guess goes far. A few collinear magnetic orders are tried wherever a moment survives, and the relaxation keeps the starting symmetry unless such an order lowers it. All this is at 0 K, for perfectly ordered crystals, without zero-point energy, spin–orbit coupling, a Hubbard U or long-range dispersion forces. VASP gives the energies, forces and stresses, and our own optimiser moves the atoms and the cell, with the stress corrected for the finite cutoff."}, "values": {"volume_Å3_per_atom": 10.77, "density_g_per_cm3": 5.35, "formation_energy_eV_per_atom": -1.803, "cohesive_energy_eV_per_atom": 5.28, "band_gap_eV": 0.88, "least_direct_gap_eV": 1.28, "magnetic_order": "ferrimagnetic", "net_spin_moment_μB_per_formula_unit": 20.0, "largest_atomic_spin_moment_μB": 3.82}, "structure": {"cell": {"a": 5.87, "c": 23.106}, "sites": [["Ba", "2c", "1/3", "2/3", 0.25], ["Fe", "2a", 0, 0, 0], ["Fe", "2b", 0, 0, 0.25], ["Fe", "4f", "1/3", "2/3", 0.5269], ["Fe", "4f", "1/3", "2/3", 0.6903], ["Fe", "12k", 0.1688, 0.3376, 0.1082], ["O", "4e", 0, 0, 0.1515], ["O", "4f", "1/3", "2/3", 0.0549], ["O", "6h", 0.8181, 0.6362, 0.25], ["O", "12k", 0.1573, 0.3146, 0.5519], ["O", "12k", 0.4988, -0.0024, 0.1496]], "relaxed_in": "r²SCAN", "starting_structure": "a measured one from the Crystallography Open Database", "before_relaxation": {"space_group": "P6_3/mmc", "cell": {"a": 5.865, "c": 23.099}, "sites": [["Ba", "2c", "1/3", "2/3", 0.25], ["Fe", "2a", 0, 0, 0], ["Fe", "2b", 0, 0, 0.25], ["Fe", "4f", "1/3", "2/3", 0.528], ["Fe", "4f", "1/3", "2/3", 0.6897], ["Fe", "12k", 0.1666, 0.3332, 0.1083], ["O", "4e", 0, 0, 0.1519], ["O", "4f", "1/3", "2/3", 0.0555], ["O", "6h", 0.812, 0.624, 0.25], ["O", "12k", 0.159, 0.318, 0.5523], ["O", "12k", 0.5, 0, 0.1493]]}}, "measured": ["Measured at an unlisted temperature: a = 5.865 Å and c = 23.099 Å (Collomb et al., Journal of Magnetism and Magnetic Materials, 1986; COD 1008328). The relaxed volume is 0.2% larger. In the measured cell, the relaxed fractional coordinates put every atom within 0.07 Å of its measured place."], "notes_on_the_results": {"notes": ["Relaxed BaFe₁₂O₁₉: space group P6_3/mmc, 64 atoms in the primitive cell, 10.77 Å³ per atom, 5.35 g/cm³", "Neighbours: Ba has 12 O (6 at 2.87 and 6 at 2.94 Å) [BaO₁₂ anticuboctahedron]. Fe1, Fe4 and Fe5 have 6 O at 1.93 to 2.11 Å [FeO₆ octahedron, angles 80 to 99°]. Fe2 has 5 O (3 at 1.85 and 2 at 2.28 Å) [distorted FeO₅ trigonal bipyramid]. Fe3 has 4 O (3 at 1.88 and 1 at 1.89 Å) [FeO₄ tetrahedron]. O1 has 4 Fe (3 at 1.99 and 1 at 2.28 Å). O2 and O4 have 4 Fe at 1.88 to 2.11 Å. O3 has 3 Fe (1 at 1.85 and 2 at 2.07 Å) and 2 Ba at 2.94 Å. O5 has 3 Fe (2 at 1.93 and 1 at 1.95 Å) and 1 Ba at 2.87 Å. The shortest Fe–Fe distance is 2.76 Å and Ba–Fe 3.39 Å.", "Formation energy: −1.803 eV per atom, from bcc Ba (space group Im-3m), ferromagnetic bcc Fe (space group Im-3m) and O₂ molecules.", "Magnetism: undecided, since a doubled cell would be over our limit of 80 atoms, and so no order that alternates from cell to cell was tried. The results here are for the lowest order that was found without doubling the cell, which is ferrimagnetic, with a net moment of 20.00 μB per formula unit (μ₀M = 0.676 T). Spins are parallel out to 3.03 Å, and opposed in all of the Fe1–Fe3 pairs at 3.45 Å and in all of the Fe3–Fe5 pairs at 3.48 Å. The moments within atomic spheres, whose radii are about 0.4 of each atom's shortest bond and so grow with it, are Fe1 3.82, Fe2 3.55, Fe3 −3.55, Fe4 −3.68, Fe5 3.77, O1 0.42, O2 0.11, O3 0.05, O4 0.10, O5 0.20 μB.", "This is the lowest state found from 11 collinear starts. On the structure relaxed from parallel spins, rougher runs with fewer k-points give the states these energies in meV per Fe, by the share of pairs that are opposed: this order (none of Fe4–Fe4 at 2.78 Å, none of Fe1–Fe5 at 3.06 Å, all of Fe1–Fe3 at 3.49 Å, all of Fe4–Fe5 at 3.53 Å and all of Fe2–Fe4 at 3.70 Å), −325; all of Fe4–Fe4 at 2.78 Å, none of Fe1–Fe5 at 3.06 Å, all of Fe1–Fe3 at 3.49 Å, all of Fe4–Fe5 at 3.53 Å and half of Fe2–Fe4 at 3.70 Å, −304; none of Fe4–Fe4 at 2.78 Å, all of Fe1–Fe5 at 3.06 Å, none of Fe1–Fe3 at 3.49 Å, all of Fe4–Fe5 at 3.53 Å and all of Fe2–Fe4 at 3.70 Å, −277; parallel, 0. With each relaxed and with the full k-points, this state lies 346 meV per Fe below parallel spins. The list leaves out further states, from −239 up.", "Band gap (r²SCAN): 0.88 eV, from the top of the valence bands at a point near k = (0.07, 0, 0) in the majority spin to the bottom of the conduction bands at Γ in the other. At their nearest, the two edges' k-points lie 0.08 Å⁻¹ apart. The least direct gap within one spin is 1.28 eV, at Γ. Here k is in the reciprocal axes of the conventional cell."]}, "run_times": {"this_calculation": ["The learned potential PET-OMat, first guess at the structure, which DFT may not use (64 atoms): 13 s on 4 vCPUs (Intel Xeon).", "VASP, r²SCAN single point, 14 runs (64 atoms, spin-polarised): from 17 min (16 k-points, light settings) to 2.4 h (72 k-points) on 16 vCPUs, summing to 9.8 h.", "VASP, r²SCAN single point (64 atoms, 16 k-points, light settings): 85 min on 4 vCPUs (AMD EPYC).", "The learned potential PET-OMat, finite-difference Hessian to precondition DFT's relaxation, 2 runs (64 atoms): 16 to 18 s each on 4 vCPUs (AMD EPYC).", "VASP, r²SCAN relaxation, 2 runs (64 atoms, 16 k-points, spin-polarised): 1.7 h (3 steps) and 2.6 h (4 steps) on 16 vCPUs (AMD EPYC).", "VASP, r²SCAN single point with band energies (64 atoms, 50 k-points, bands at 69 k-points, spin-polarised): 4.7 h on 32 vCPUs (Intel Xeon).", "Together these used 383 vCPU-hours."]}}